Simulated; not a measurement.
{"formula": "Y3Rh2Cu", "space_group": "P4/mmm", "property": "Bader charges", "method": {"name": "r²SCAN, with Bader's analysis of the density", "program": "our DFT code", "known_error": "In our tests on over 100 crystals, our DFT code's and VASP's mean charges of an element differed by 0.01 e in the median, and by about 0.3 e at most, in perchlorates, where our DFT code's match a calculation with all the electrons."}, "notes": ["A Bader charge is not an oxidation state: in a salt it's usually smaller, and in an alloy it also counts how the atoms share the space.", "Our own script averages the atoms' charges, and gives any maximum of the density on a bond between two like atoms of a non-metal or metalloid to those atoms.", "Electrons between the atoms, as in an electride, count as an atom's unless the density has a maximum there."], "caution": "The crystal's structure or ground state is in some doubt; see the notes after the results.", "structure": {"cell": {"a": 3.412, "c": 10.446}, "sites": [["Y", "1a", 0, 0, 0], ["Y", "2g", 0, 0, 0.3285], ["Rh", "2h", 0.5, 0.5, 0.1656], ["Cu", "1d", 0.5, 0.5, 0.5]], "relaxed_in": "r²SCAN", "starting_structure": "a calculated one from the Open Quantum Materials Database"}, "values": {"mean_charges_e": {"Y": 1.59, "Rh": -1.71, "Cu": -1.33}, "mean_basin_volumes_Å3": {"Y": 15.2, "Rh": 26.1, "Cu": 23.8}}, "ground_state": {"method": "r²SCAN", "program": "our DFT code", "energy_above_hull_meV_per_atom": 24, "magnetic_order": "none"}, "notes_on_the_results": {"notes": ["The remaining notes are on the crystal's structure and ground state.", "Another structure of this formula, one from Alexandria in space group P-3m1, lies 8 meV per atom below the crystal."]}, "run_times": {"this_property": ["Our DFT code, r²SCAN single point with Bader charges (6 atoms, 726 k-points): 27 s on 4 vCPUs (Intel Xeon)."]}}